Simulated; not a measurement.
{"material": "amorphous Hf₀.₈Al₀.₂O₁.₉ on monolayer WSe₂", "family": "amorphous insulators on monolayer channels", "design": {"channel": "WSe2", "host": "Hf", "guest": "Al", "share": 0.2, "nitrogen": 0}, "what": "one cell of amorphous Hf₀.₈Al₀.₂O₁.₉", "formula": "Al8Hf32O76", "method": "Quenched from the melt with the learned potential PET-MAD, which also gave the vibrations, and relaxed with its cell in r²SCAN (our DFT code). The gap with vibrations is from one snapshot, so its difference from the gap at rest is noisy. A gap is at Γ. It passes over one filled level for every 20 anions, and up to as many empty ones that are spread over fewer than ten atoms. The optical permittivity is from r²SCAN in VASP.", "check_against_measurements": {"summary": "This method failed its check, against 20 barriers for holes by photoemission on MoS₂ and WS₂ of one or more layers. A change of insulator was 1.31 eV off (root mean square), where 0.5 was allowed and predicting no change gives 1.28. The values were 1.0 eV off, and the worst, one each of TiO₂ and ZnO, 2.5 eV. Three changes of channel on silica were 0.95 eV off, against 0.57. Six conduction edges by internal photoemission were from 0.4 eV too low to 1.4 eV too high. These figures are from before hydrogen was tethered to the anions in the melt. The channel's gap, which the barrier for electrons subtracts, is unchecked, as are the density, the permittivity and the bonds.", "properties": {}}, "caveats": ["By our own rule, a cell is partly crystallised if its cations' strongest Bragg peak is over half a perfect crystal's. Glassy ones have 0.15 to 0.4 of it, and some lie between.", "The hybrid's gaps of these glasses can miss those of real films by about 2 eV either way. Silica's is 9.9 eV against a measured 8.9 (Afanas'ev and Stesmans, 2000)."], "quench_ps": 13.8, "partly_crystallised": false, "density_g_cm3": 7.94, "optical_permittivity_zz": 3.74, "gap_ev": {"r2scan": 4.674, "hse06": 5.77, "dielectric_dependent_pbe0": 6.694, "dielectric_dependent_pbe0_with_vibrations": 6.729}, "cations": {"Al": {"anions_around": 4.5, "median_bond_angstrom": 1.79}, "Hf": {"anions_around": 6.344, "median_bond_angstrom": 2.113}}, "largest_force_left_ev_angstrom": 0.043, "structure_from_learned_potential": {"lattice_angstrom": [[11.472, 0.0, 0.0], [0.0, 11.472, 0.0], [0.0, 0.0, 11.472]], "sites_fractional": [["O", 0.1524, 0.9113, 0.6836], ["Hf", 0.1112, 0.095, 0.6724], ["O", 0.2647, 0.0584, 0.57], ["Hf", 0.9677, 0.1857, 0.0959], ["Hf", 0.9309, 0.8458, 0.0821], ["O", 0.7151, 0.4523, 0.353], ["O", 0.8218, 0.673, 0.4331], ["Hf", 0.8098, 0.3917, 0.9242], ["Al", 0.4338, 0.386, 0.552], ["O", 0.7011, 0.074, 0.8664], ["O", 0.3121, 0.2937, 0.9945], ["O", 0.2803, 0.4137, 0.7979], ["O", 0.4842, 0.4466, 0.9424], ["O", 0.3033, 0.6379, 0.8934], ["Hf", 0.3499, 0.2351, 0.8132], ["O", 0.507, 0.8916, 0.0012], ["O", 0.9656, 0.693, 0.0056], ["Hf", 0.6789, 0.0753, 0.2516], ["O", 0.1386, 0.5411, 0.0162], ["O", 0.0862, 0.6981, 0.7918], ["O", 0.0635, 0.6642, 0.4664], ["Hf", 0.7107, 0.4474, 0.6379], ["O", 0.9464, 0.2235, 0.2617], ["Hf", 0.2509, 0.5331, 0.6683], ["O", 0.3454, 0.0602, 0.0923], ["O", 0.7999, 0.3227, 0.7361], ["Hf", 0.9885, 0.3399, 0.6089], ["Al", 0.713, 0.149, 0.0039], ["O", 0.8578, 0.4561, 0.5406], ["Hf", 0.5616, 0.3691, 0.3322], ["O", 0.8062, 0.1031, 0.1242], ["Al", 0.5441, 0.3761, 0.0689], ["Hf", 0.4162, 0.1219, 0.4896], ["O", 0.013, 0.991, 0.0293], ["O", 0.4706, 0.2932, 0.1811], ["Hf", 0.9731, 0.5276, 0.093], ["O", 0.8758, 0.2245, 0.5146], ["O", 0.5942, 0.3716, 0.5437], ["O", 0.0724, 0.4913, 0.6704], ["O", 0.456, 0.7665, 0.5349], ["Hf", 0.9479, 0.559, 0.3997], ["O", 0.5057, 0.6674, 0.7811], ["Hf", 0.4184, 0.7793, 0.8941], ["O", 0.0279, 0.6189, 0.2451], ["Hf", 0.8653, 0.0379, 0.5248], ["O", 0.4641, 0.5039, 0.3884], ["Hf", 0.7898, 0.8157, 0.3382], ["Hf", 0.2986, 0.4718, 0.9722], ["O", 0.8878, 0.4652, 0.2493], ["O", 0.2215, 0.3623, 0.2432], ["O", 0.1752, 0.9395, 0.253], ["O", 0.1415, 0.1493, 0.1154], ["Hf", 0.7644, 0.7561, 0.6036], ["Hf", 0.196, 0.3283, 0.4102], ["O", 0.5342, 0.0545, 0.364], ["O", 0.6855, 0.492, 0.8182], ["O", 0.7653, 0.852, 0.0407], ["O", 0.9654, 0.3557, 0.0513], ["O", 0.1313, 0.2465, 0.5614], ["Hf", 0.0635, 0.7777, 0.6101], ["O", 0.1538, 0.8508, 0.4657], ["O", 0.6687, 0.838, 0.4709], ["O", 0.0036, 0.2291, 0.7417], ["O", 0.426, 0.2876, 0.4258], ["O", 0.9426, 0.8411, 0.2563], ["O", 0.3609, 0.5333, 0.1183], ["O", 0.2626, 0.1631, 0.3496], ["O", 0.1219, 0.7986, 0.1113], ["O", 0.0311, 0.3951, 0.4256], ["Hf", 0.5156, 0.8711, 0.3895], ["Hf", 0.1206, 0.7613, 0.3042], ["Hf", 0.4055, 0.604, 0.2631], ["O", 0.5901, 0.4771, 0.1781], ["O", 0.468, 0.1093, 0.8686], ["O", 0.4923, 0.7553, 0.252], ["O", 0.2653, 0.6789, 0.3128], ["O", 0.7318, 0.6846, 0.2168], ["O", 0.6547, 0.6151, 0.6051], ["Al", 0.5659, 0.564, 0.8808], ["Hf", 0.3223, 0.8767, 0.607], ["Hf", 0.1475, 0.7096, 0.9557], ["Hf", 0.1802, 0.0159, 0.4075], ["O", 0.649, 0.8966, 0.2492], ["O", 0.906, 0.6762, 0.672], ["O", 0.6932, 0.236, 0.3209], ["O", 0.6651, 0.3015, 0.0072], ["O", 0.9334, 0.4972, 0.8708], ["O", 0.6785, 0.8491, 0.7205], ["O", 0.4205, 0.8843, 0.7567], ["O", 0.2718, 0.4356, 0.5231], ["O", 0.4972, 0.0174, 0.5981], ["O", 0.8557, 0.2089, 0.9382], ["O", 0.801, 0.0068, 0.3657], ["Hf", 0.2982, 0.2312, 0.1615], ["Al", 0.5059, 0.6524, 0.6273], ["Al", 0.7373, 0.5253, 0.2096], ["Hf", 0.8474, 0.316, 0.3628], ["O", 0.9017, 0.8601, 0.5368], ["O", 0.5926, 0.0921, 0.0912], ["O", 0.7272, 0.0778, 0.6419], ["O", 0.4299, 0.5196, 0.6351], ["O", 0.9427, 0.0274, 0.6986], ["O", 0.2196, 0.1348, 0.8018], ["O", 0.7922, 0.5126, 0.0582], ["Hf", 0.5944, 0.9964, 0.7405], ["Al", 0.4735, 0.0428, 0.0101], ["O", 0.3574, 0.9416, 0.4291], ["O", 0.2614, 0.856, 0.9544], ["Al", 0.9865, 0.5845, 0.7641], ["Hf", 0.1868, 0.9712, 0.0807], ["Hf", 0.6236, 0.7842, 0.1055], ["Hf", 0.8379, 0.1495, 0.769], ["O", 0.5524, 0.6723, 0.9917], ["O", 0.0367, 0.0557, 0.4903], ["O", 0.2468, 0.7071, 0.6311], ["O", 0.4057, 0.2544, 0.6455]]}, "structure_after_r2scan": {"lattice_angstrom": [[11.641, 0.267, 0.016], [0.267, 11.565, 0.084], [0.016, 0.084, 11.104]], "sites_fractional": [["O", 0.1453, 0.9046, 0.6894], ["Hf", 0.1128, 0.0877, 0.6792], ["O", 0.2642, 0.0497, 0.5754], ["Hf", 0.9684, 0.1855, 0.0981], ["Hf", 0.933, 0.8539, 0.0725], ["O", 0.7067, 0.4513, 0.3588], ["O", 0.8285, 0.6738, 0.4353], ["Hf", 0.8101, 0.3929, 0.9266], ["Al", 0.428, 0.387, 0.5563], ["O", 0.7061, 0.0846, 0.865], ["O", 0.3205, 0.2912, 0.9954], ["O", 0.2773, 0.4083, 0.8], ["O", 0.4842, 0.4488, 0.9415], ["O", 0.3065, 0.6333, 0.8896], ["Hf", 0.3415, 0.2287, 0.8159], ["O", 0.5108, 0.8929, 0.9907], ["O", 0.9693, 0.6997, 0.996], ["Hf", 0.6759, 0.0787, 0.2551], ["O", 0.139, 0.54, 0.0151], ["O", 0.0957, 0.6802, 0.7831], ["O", 0.0653, 0.6685, 0.4646], ["Hf", 0.7089, 0.4478, 0.6313], ["O", 0.9428, 0.2239, 0.2669], ["Hf", 0.2447, 0.5366, 0.6749], ["O", 0.3474, 0.0551, 0.0897], ["O", 0.8094, 0.3313, 0.7359], ["Hf", 0.9932, 0.3372, 0.6119], ["Al", 0.7158, 0.1536, 0.0063], ["O", 0.8578, 0.451, 0.5329], ["Hf", 0.5584, 0.3673, 0.3369], ["O", 0.8068, 0.1035, 0.1288], ["Al", 0.5445, 0.3782, 0.0715], ["Hf", 0.4111, 0.1219, 0.4931], ["O", 0.0143, 0.9998, 0.0248], ["O", 0.4724, 0.2944, 0.1835], ["Hf", 0.9692, 0.5292, 0.0865], ["O", 0.879, 0.2238, 0.5225], ["O", 0.5881, 0.3684, 0.5509], ["O", 0.0689, 0.4848, 0.6716], ["O", 0.4556, 0.7621, 0.5258], ["Hf", 0.9567, 0.5589, 0.3994], ["O", 0.5071, 0.6687, 0.7772], ["Hf", 0.4171, 0.7799, 0.891], ["O", 0.0309, 0.6172, 0.2402], ["Hf", 0.8709, 0.0372, 0.5232], ["O", 0.4602, 0.505, 0.3957], ["Hf", 0.7885, 0.8145, 0.3346], ["Hf", 0.3011, 0.4703, 0.976], ["O", 0.8834, 0.4714, 0.2552], ["O", 0.2202, 0.3577, 0.2388], ["O", 0.1721, 0.9405, 0.2479], ["O", 0.1444, 0.1516, 0.1136], ["Hf", 0.7614, 0.7536, 0.6076], ["Hf", 0.2022, 0.3283, 0.4137], ["O", 0.5272, 0.06, 0.3582], ["O", 0.6844, 0.4921, 0.8167], ["O", 0.7681, 0.8512, 0.0403], ["O", 0.9622, 0.3557, 0.055], ["O", 0.1364, 0.2409, 0.5639], ["Hf", 0.0588, 0.779, 0.6102], ["O", 0.1538, 0.8525, 0.4643], ["O", 0.6682, 0.8361, 0.4708], ["O", 0.0068, 0.2239, 0.7482], ["O", 0.4193, 0.29, 0.4259], ["O", 0.9396, 0.8397, 0.2513], ["O", 0.3602, 0.5337, 0.1244], ["O", 0.2672, 0.1608, 0.3516], ["O", 0.1174, 0.8028, 0.1058], ["O", 0.0387, 0.3957, 0.4272], ["Hf", 0.5166, 0.8765, 0.3866], ["Hf", 0.1189, 0.7617, 0.3004], ["Hf", 0.4134, 0.6111, 0.2633], ["O", 0.5863, 0.4798, 0.1812], ["O", 0.4712, 0.1064, 0.8609], ["O", 0.4935, 0.762, 0.2471], ["O", 0.2678, 0.6856, 0.3037], ["O", 0.7265, 0.6843, 0.2205], ["O", 0.6535, 0.6152, 0.5999], ["Al", 0.5641, 0.5641, 0.8818], ["Hf", 0.3136, 0.8642, 0.599], ["Hf", 0.1505, 0.7063, 0.954], ["Hf", 0.1822, 0.0165, 0.4041], ["O", 0.6466, 0.9012, 0.2452], ["O", 0.9047, 0.676, 0.6781], ["O", 0.6941, 0.2362, 0.3294], ["O", 0.67, 0.3065, 0.0132], ["O", 0.9334, 0.5008, 0.8823], ["O", 0.6811, 0.8528, 0.7276], ["O", 0.4057, 0.8793, 0.7486], ["O", 0.2685, 0.4377, 0.528], ["O", 0.5096, 0.0189, 0.5918], ["O", 0.8567, 0.211, 0.9401], ["O", 0.7976, 0.0018, 0.3665], ["Hf", 0.3017, 0.2243, 0.1645], ["Al", 0.5021, 0.6456, 0.6207], ["Al", 0.7319, 0.5276, 0.2142], ["Hf", 0.8423, 0.3204, 0.3692], ["O", 0.8991, 0.8595, 0.5422], ["O", 0.5933, 0.0954, 0.087], ["O", 0.7315, 0.0826, 0.638], ["O", 0.4244, 0.5191, 0.6419], ["O", 0.9441, 0.0279, 0.7028], ["O", 0.2187, 0.1257, 0.8141], ["O", 0.7876, 0.5167, 0.0593], ["Hf", 0.6048, 0.0061, 0.7379], ["Al", 0.4774, 0.0422, 0.008], ["O", 0.3562, 0.942, 0.4236], ["O", 0.2615, 0.85, 0.9538], ["Al", 0.9866, 0.5803, 0.7678], ["Hf", 0.1871, 0.9744, 0.0724], ["Hf", 0.6253, 0.787, 0.1007], ["Hf", 0.8402, 0.1553, 0.7657], ["O", 0.5521, 0.671, 0.9958], ["O", 0.0389, 0.055, 0.4899], ["O", 0.2476, 0.7044, 0.6229], ["O", 0.3999, 0.2504, 0.6453]]}, "run_times": ["r²SCAN and HSE06 on the channel in our DFT code, 2 runs (3 to 12 atoms): 24 to 45 s each on 16 vCPUs (AMD EPYC, Intel Xeon).", "melt, quench and vibrations of the glass with PET-MAD, 6 runs (116 atoms): 1,861 to 2,797 s each on 4 vCPUs (AMD EPYC).", "r²SCAN relaxation of the glass in our DFT code, 6 runs (116 atoms): 190 to 754 s each on 16 vCPUs (AMD EPYC, Intel Xeon).", "levels of the glass in our DFT code, once with HSE06 and twice with dielectric-dependent PBE0, 6 runs (116 atoms): 586 to 992 s each on 16 vCPUs (AMD EPYC, Intel Xeon).", "melt and quench of the film with PET-MAD, 16 runs (128 atoms): 2,129 to 2,770 s each on 4 vCPUs (AMD EPYC).", "relaxation of the sheet on the film with PET-MAD and D3, 16 runs (164 atoms): 267 to 908 s each on 4 vCPUs (AMD EPYC, Intel Xeon).", "r²SCAN+rVV10 relaxation of the stack in our DFT code, 16 runs (164 atoms): 98 to 241 s each on 16 vCPUs (AMD EPYC, Intel Xeon)."]}